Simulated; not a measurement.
{"formula": "RbGe3As3", "space_group": "Pnma", "property": "point defect", "of": {"defect": "As vacancy", "site": ["As", "4c", 0.1156, 0.25, 0.4164]}, "method": {"name": "r²SCAN+rVV10 supercell at one k-point, searched from several starting structures in PBEsol, corrected for its size, and set against HSE06's band edges", "program": "VASP 6.6.1, with our DFT code for the band edges and the permittivity, and pydefect 0.10.1 for the correction"}, "notes": ["Charges from +3 to −1 were calculated, in a supercell of 84 atoms whose images lie 10.0 Å apart. There, at one mean-value k-point, away from Γ, VASP relaxed 16 defect structures with PBEsol, and then, with r²SCAN+rVV10, the best at each charge that the defect held. A relaxation stops, often at its first step in the second functional, once it is predicted to gain under 4 meV more in the first or 8 meV in the second, and that gain is counted. One that runs out of steps may have up to 50 meV left. The size correction (after Kumagai and Oba) uses a static permittivity of 9.3 to 14.5 by axis. Of three sites it is on the one that is lowest at a charge of +1, by 0.45 and 0.61 eV in PBEsol. Its other charges were started only there, and on another site its levels may differ."], "caution": "Some of these results are doubtful; see the notes after them.", "structure": {"cell": {"a": 9.999, "b": 3.823, "c": 19.118}, "sites": [["Rb", "4c", 0.2265, 0.25, 0.0424], ["Ge", "4c", 0.0181, 0.25, 0.6336], ["Ge", "4c", 0.311, 0.25, 0.342], ["Ge", "4c", 0.4117, 0.25, 0.7446], ["As", "4c", 0.0409, 0.25, 0.8663], ["As", "4c", 0.1156, 0.25, 0.4164], ["As", "4c", 0.2406, 0.25, 0.2209]], "relaxed_in": "r²SCAN+rVV10", "starting_structure": "a calculated one from the Materials Project"}, "values": {"host_band_gap_eV": 1.22, "stable_charges": [1, 0], "further_charges_may_be_stable": true, "transition_levels": [{"charges": "+1/0", "above_valence_band_eV": 0.49, "below_conduction_band_eV": 0.74}], "formation_energy_with_fermi_level_at_valence_band_top_eV": {"+1": 1.2, "0": 1.69, "-1": 3.0}, "formation_energy_with_fermi_level_in_mid_gap_eV": 1.69, "growth_for_these_energies": {"favours_the_defect": "most", "chemical_potentials_from_elements_at_0_K_eV": {"As": -0.16}, "in_equilibrium_with": ["elemental Ge", "solid Rb₂Ge₃As₃ (structure by analogy)"]}, "opposite_growth": {"chemical_potentials_from_elements_at_0_K_eV": {"As": -0.05}, "in_equilibrium_with": ["solid GeAs₂ from the Materials Project", "solid Rb₃As₇ from the Materials Project"], "adds_to_formation_energy_eV": 0.11}, "unpaired_electrons": {"+1": 0, "0": 1}, "capture_of_a_carrier": {"charge_before": 1, "captures": "electron", "zero_phonon_line_eV": 0.73, "relaxation_energy_eV": 0.28, "mean_phonon_energy_meV": 12, "huang_rhys_factor": 24.0, "classical_barrier_to_nonradiative_capture_eV": 0.19, "emission_peak_if_radiative_eV": 0.46, "emission_width_at_300_K_eV": 0.28}}, "ground_state": {"method": "r²SCAN+rVV10", "program": "our DFT code", "energy_above_hull_meV_per_atom": 0, "magnetic_order": "none"}, "notes_on_the_results": {"notes": ["Aligned by the mean electrostatic potential, HSE06's valence-band top lies 0.09 eV below r²SCAN+rVV10's, and its conduction-band bottom 0.19 eV above r²SCAN+rVV10's, whose gap is 0.94 eV with the supercell's settings. Unless it is said below, a deep level stays put while those edges move, so its depth changes by that edge's shift.", "No negative state was found to be stable in the gap (though the crossing (0/−1) lies only 0.09 eV inside the conduction band).", "At a charge of +1, its 3 nearest Ge (at first 2.42 to 2.52 Å away) move by up to 0.5 Å outwards and 0.7 Å inwards, and 4 atoms have between them formed 1 Ge–Ge bond of 2.82 Å and 1 As–Ge bond of 2.84 Å. At a charge of 0, with one unpaired electron and 36% of the atoms' spin on one Ge, its 3 nearest Ge (at first 2.42 to 2.52 Å away) move by up to 0.3 Å outwards and 0.4 Å inwards.", "At a charge of +1 the defect can capture an electron from the conduction-band bottom, which frees 0.73 eV. The atoms then move, by 10.1 amu^½ Å in mass-weighted distance, and give 0.28 eV to phonons, so the emission peaks at 0.46 eV. By the forces that set off that motion, the phonons' mean energy is 12 meV, and so the Huang–Rhys factor is 24. That makes the band 0.13 eV wide at half its height in the cold, and 0.28 eV at 300 K. The two states' parabolas cross 0.19 eV up, which is the classical barrier to capture without light. Any error in HSE06's gap passes into these energies. Stiff modes rule the phonons' mean energy, so the Huang–Rhys factor is a lower bound. In our tests in GaN, this method's emission peaks were 0.15 to 0.9 eV too low.", "A separate search, for the crystal's doping limits, found this defect lower, with a formation energy at the valence-band top of 2.39 eV at a charge of −1, 3.64 eV at −2 and 4.98 eV at −3, though perhaps on another site. So a stable charge or a level may be missing or wrong here.", "At a charge of −1, where it isn't stable, the last carriers may be the band's own, which only so small a cell holds near the defect.", "The remaining notes are on the crystal's structure and ground state.", "At its size, the gap in r²SCAN+rVV10 is typically 20 to 40% too narrow, by our tests, and can be under half the real one."], "on_the_method": {"known_error": "This sort of defect wasn't checked systematically, but donors' levels deeper than 0.1 eV were 0.4 eV from measured ones on average, and anion vacancies' 0.6 eV; formation energies were 0.5 eV off for Schottky and Frenkel pairs, nearly all in halides, and a like calculation of neutral oxygen vacancies was 0.8 eV off."}}, "run_times": {"this_property": ["Our DFT code, r²SCAN single point (28 atoms, 12 k-points): 31 s on 4 vCPUs (Intel Xeon Platinum 8488C).", "Our DFT code, r²SCAN single point (28 atoms, 72 k-points): 12 s on 16 vCPUs (AMD EPYC).", "Our DFT code, r²SCAN single point with band energies, 2 runs (28 atoms): 16 s (32 k-points, bands at 4 k-points) and 25 s (12 k-points, bands at 46 k-points) on 16 vCPUs (AMD EPYC).", "Our DFT code, r²SCAN single point with band energies, 2 runs (28 atoms, 12 k-points): 27 s (bands at 15 k-points) and 34 s (bands at 7 k-points) on 4 vCPUs (Intel Xeon 6975P-C).", "Our DFT code, HSE06 single point with band energies (28 atoms, 18 k-points, bands at 4 k-points): 6.1 min on 32 vCPUs (AMD EPYC).", "Our DFT code, r²SCAN DFPT Γ-point phonons, permittivity and Born charges with their ground state (28 atoms, 32 k-points, 216-point k-mesh for the density and further k-points of its own for the field's response): 5.0 min on 32 vCPUs (AMD EPYC).", "pydefect, finite-size charge corrections, 16 runs: 2 to 5 s each on 4 vCPUs, summing to 39 s.", "Its runs, timed or not, include those on the perfect crystal, and any on an element, but not those behind its hull of competing phases."]}}